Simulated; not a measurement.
{"formula": "CaAc2RhO6", "space_group": "P2_1/c", "property": "band gap", "method": {"name": "HSE06, without phonons or spin–orbit coupling", "program": "dft", "known_error": "In our one test on a magnet of a 4d or 5d metal HSE06's gap was about 2 eV wider than the measured one, and in 44 magnetic insulators of 3d metals it missed by 0.7 eV on average."}, "notes": ["The least direct gap is taken within one spin.", "HSE06's band edges were sought on its k-mesh, at points where the ground state's bands lie at or near their edges, and where its own levels pointed to a narrower gap. So a place that symmetry doesn't fix is usually taken from those bands, and is only rough.", "Spin–orbit coupling, which is left out, may change this gap.", "An atomic sphere holds only a third to three quarters of a 4d or 5d ion's spin.", "Coordinates of k are in the reciprocal axes of the conventional cell.", "The remaining notes are on the crystal's structure and ground state.", "The magnetic orders were compared without spin–orbit coupling, which is strong on Rh, and can change which is lowest.", "r²SCAN can choose the wrong magnetic order, or give one to a crystal that really has none."], "caution": "Some of these results are doubtful; see the notes after them.", "values": {"band_gap_eV": 1.68, "gap_type": "indirect, but nearly direct", "valence_top_at": "near k = (0.5, 0.36, 0)", "conduction_bottom_at": "near k = (0.49, 0.47, −0.98)", "least_direct_gap_eV": 1.69, "least_direct_gap_at": "near k = (0.49, 0.42, −0.98)", "band_gap_with_spin_orbit_eV": null, "sizes_of_the_largest_moments_within_atomic_spheres_μB": {"Rh": 0.6}}, "structure": {"cell": {"a": 5.839, "b": 5.936, "c": 10.068, "beta": 125.31}, "sites": [["Ca", "2a", 0, 0, 0], ["Rh", "2d", 0.5, 0, 0.5], ["Ac", "4e", 0.2611, 0.0449, 0.7494], ["O", "4e", 0.1822, 0.0229, 0.2669], ["O", "4e", 0.2676, 0.6979, 0.0466], ["O", "4e", 0.3567, 0.2267, 0.0467]], "relaxed_in": "r²SCAN", "starting_structure": "a calculated one from the Alexandria database"}, "ground_state": {"method": "r²SCAN", "program": "dft", "energy_above_hull_meV_per_atom": 0, "band_gap_eV": 0.2, "band_gap_with_spin_orbit_eV": 0.2, "magnetic_order": "ferromagnetic"}, "notes_on_the_results": {"notes": ["At their nearest, the two edges' k-points lie 0.12 Å⁻¹ apart.", "Both edges belong to the minority spin.", "HSE06 can hold up moments and open a false gap in a compound of a 4d or 5d metal that is really a metal, as many ruthenates and molybdates are.", "HSE06 with spin–orbit coupling isn't set up here for magnets. The change that the coupling makes in r²SCAN would leave a gap of 1.67 eV, but what it does to this partly filled shell there needn't hold in HSE06."]}, "run_times": {"this_property": ["HSE06 single point with band energies, 2 runs (20 atoms, 24 k-points, spin-polarised): 97 s (bands at 8 k-points) and 2.2 min (bands at 16 k-points) on 32 vCPUs (Intel Xeon)."]}}